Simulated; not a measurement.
{"formula": "Y2ScCuAl3Ge2", "space_group": "Amm2", "property": "Bader charges", "method": {"name": "r²SCAN, with Bader's analysis of the density", "program": "our DFT code", "known_error": "In our tests on over 100 crystals, our DFT code's and VASP's mean charges of an element differed by 0.01 e in the median, and by about 0.3 e at most, in perchlorates, where our DFT code's match a calculation with all the electrons."}, "notes": ["Sites are numbered by element in the order of the structure's list, and are given only where an element's atoms differ by 0.05 e or more.", "A Bader charge is not an oxidation state: in a salt it's usually smaller, and in an alloy it also counts how the atoms share the space.", "Our own script averages the atoms' charges, and gives any maximum of the density on a bond between two like atoms of a non-metal or metalloid to those atoms.", "Electrons between the atoms, as in an electride, count as an atom's unless the density has a maximum there."], "values": {"mean_charges_e": {"Y": 1.55, "Sc": 1.5, "Cu": -2.0, "Al": 0.6, "Ge": -2.2}, "charges_of_unlike_sites_e": {"Al1": 0.53, "Al2": 0.64}, "mean_basin_volumes_Å3": {"Y": 15.7, "Sc": 12.0, "Cu": 22.9, "Al": 14.6, "Ge": 29.5}}, "structure": {"cell": {"a": 4.096, "b": 11.922, "c": 6.931}, "sites": [["Y", "4d", 0, 0.2016, 0], ["Sc", "2a", 0, 0, 0.3951], ["Cu", "2a", 0, 0, 0.783], ["Al", "2b", 0.5, 0, 0.0273], ["Al", "4e", 0.5, 0.1154, 0.6779], ["Ge", "4e", 0.5, 0.1597, 0.3]], "relaxed_in": "r²SCAN", "starting_structure": "a calculated one from the Open Quantum Materials Database"}, "ground_state": {"method": "r²SCAN", "program": "our DFT code", "energy_above_hull_meV_per_atom": 7, "magnetic_order": "none"}, "run_times": {"this_property": ["Our DFT code, r²SCAN single point with Bader charges (9 atoms, 540 k-points): 37 s on 4 vCPUs (AMD EPYC)."]}}